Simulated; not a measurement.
{"fragment": "Ni(acac)2", "formula": "NiC10H14O4", "covered_by": "Al*, 20 in the cell, or 12.2 a nm²", "abbreviations": {"acac": "acetylacetonate, C5H7O2"}, "face": "NiAl(110)", "about": "Part of a network of reactions for the thermal atomic layer deposition of NiAl on itself. The slab was cut from the crystal at rev-vdW-DF2's lattice (a = 2.881 Å), and is 6.2 Å thick, with its lowest 50% of atoms held and Al and Ni outermost. In rev-vdW-DF2 it had the lowest surface energy of 8 endings of 5 low-index faces that aren't polar, each in its smallest cell, at chemical potentials midway between those of the film's equilibria with its two neighbouring solids. In rev-vdW-DF2's tests of this slab with Cl, CO and an adatom, a finer k-mesh than the energies' moved an energy of adsorption by up to 0.02 eV (1.2%), a wider cell (where the site was the same) by 0.01 eV (1.1%), and more held layers by 0.04 eV (2.9%), where the percentages are of those energies' mean size.", "method": "Plane-wave PAW DFT in our DFT code. rev-vdW-DF2 made the structures and vibrations, from starts that learned potentials proposed, and r²SCAN+rVV10, optB88-vdW and RPBE are single points on those structures. optB88-vdW is close kin to rev-vdW-DF2, so their agreement shows little. RPBE has no dispersion, so it binds large fragments too weakly, to the slab and to each other. A star marks what is adsorbed. Energies are electronic, with no zero-point energy unless they say so. PET-MAD ran with D3 dispersion. The slab is Al56Ni56, with its lowest 56 atoms held, in a cell of 1.64 nm² by 25 Å, with a dipole correction. Its k-mesh is 2×2 shifted for structures and 3×3 for energies, which are extrapolated from a Gaussian smearing of 0.2 eV. Each energy had a search for lower electronic states. rev-vdW-DF2's also tested for a magnet, and the other methods have spin only where it found one. In a bond or a structure the slab's atoms are marked (s) and the layer's (l), and z is from the slab's highest atom under the layer alone. Atoms count as bonded within 1.22 times the sum of their covalent radii plus 0.1 Å, and hollows of different stacking aren't told apart. Wavenumbers are with the slab held still, so by the reduced mass the stretch of a bond to one of its atoms is too low, by up to about half where that atom is much the lighter. The layer is held still too, so the stretch of a heavy atom's bond to one of its light atoms can be several times too low. The layer serves as the surface. Its atoms stay near their places in the lowest arrangement found in which all touch the slab, and none of the slab's moves by over about 1.8 Å. Each energy is taken against that layer alone. Whatever the equation names is added to the whole layer. Whether such a layer would form, or last at a process's temperature, isn't tested here.", "the_layer_alone_in_rev-vdW-DF2": {"copies_by_their_bonds": {"Al to 1 Al and 2 Ni": 10, "Al to 2 Al and 1 Ni": 6, "Al to 2 Al and 2 Ni": 4}, "contacts_of_bonding_length_between_copies": {"Al–Al": 47}}, "known_errors": ["Against 9 binding energies of H, O and small molecules on Ru, Rh and Ir, derived from measurements, the mean absolute error was 0.33 eV (29% of the mean size) in rev-vdW-DF2, 0.49 (43%) in r²SCAN+rVV10, 0.33 (29%) in optB88-vdW and 0.29 (25%) in RPBE. In rev-vdW-DF2, all of them were too strong. RPBE's error is mostly that of NH₃ and two alkanes, which it binds too weakly or not at all. In rev-vdW-DF2, 7 differences between them of over 0.2 eV (0.61 on average) were 25% off, and 100% had the right sign. So rev-vdW-DF2 missed our pass mark (0.2 eV and 25%, with differences under 50% off and 85% right in sign). Trends between faces are barely tested. No measured case had a halogen, a precursor or a large ligand, or was on Mo or a compound.", "In all 26 whole reactions that were checked against tabulated enthalpies (of metal halides, carbonyls and RuO₄), all four methods put the way from the gaseous precursor to the film too far uphill, by a mean 1.6 to 1.9 eV a molecule (47% to 57% of the mean size). Their spread doesn't show this error, and how it's shared among the steps is unknown.", "That check is of clean faces. Among spectators only two values were checked, water's binding among O on Ru and CO's barrier to burning among O on Rh (with 0.44 of a layer, against the measured 0.5), and the mean absolute error was 0.18 eV (20% of the mean size) in rev-vdW-DF2, 0.33 (37%) in r²SCAN+rVV10, 0.18 (21%) in optB88-vdW and 0.27 (30%) in RPBE. These are too few for a pass.", "A lower arrangement may exist. A fragment that is no step's reactant has seldom had such a start.", "Of 161 random states and tops on covered faces, a search twice as long from another seed found one lower by over 0.1 eV for 29 (18%), by 1.12 eV at most, and only a higher one for 25. It found one for 1 of the 2 that had none.", "In 14 random cases with no spin in the narrower cells, VASP's r²SCAN+rVV10 gave the saddles' heights over their two ends within 0.008 eV of this program's on average (1.0% of their mean size), and 0.04 eV at worst."], "search": "The learned potential PET-MAD relaxed 112 starts, and then 96 changes to the lowest. The starts brought the free molecule down onto the layer, and as that could bond its centre to the surface, 72 more were docked. Another learned potential relaxed the lowest again, with more starts. DFT relaxed 5 of the proposed structures. The given state is from one that was taken from the path of a step.", "reaction": "Ni(acac)2(g) → Ni(acac)2*", "its_energy_eV": {"covered": {"rev-vdW-DF2": -3.26, "r²SCAN+rVV10": -3.55, "optB88-vdW": -3.53, "RPBE": -0.01, "range": "3.54 eV, 137% of their mean size (0.29 eV without RPBE)", "signs": "too near zero to tell"}, "clean": {"rev-vdW-DF2": -1.77, "r²SCAN+rVV10": -2.35, "optB88-vdW": -2.03, "RPBE": 0.06}}, "rise_from_the_clean_face_eV": {"rev-vdW-DF2": -1.5, "r²SCAN+rVV10": -1.2, "optB88-vdW": -1.5, "RPBE": -0.08, "range": "1.42 eV, 133% of their mean size (0.30 eV without RPBE)", "signs": "agree"}, "in_rev-vdW-DF2": {"bonded": "Ni to 1 Al; O to 2 Al (×2); C to 1 Al (×3); O to 1 Al (×2)", "bonded_on_the_clean_face": "Ni to 2 Al and 2 Ni; O to 1 Al (×2)", "bonds_to_the_slab_Å": {"Ni1–Al(l)": [2.9], "O7–Al(l)": [1.86, 1.88], "C8–Al(l)": [2.17], "C10–Al(l)": [2.06], "O15–Al(l)": [1.82], "O21–Al(l)": [1.98, 2.06], "C24–Al(l)": [2.1], "O29–Al(l)": [1.85]}, "own_bonds_Å": {"Ni1–C6": 1.98, "C2–C6": 1.52, "C6–O7": 1.47, "C6–C8": 1.5, "C8–C10": 1.51, "C10–C11": 1.52, "Ni1–O15": 1.9, "C10–O15": 1.52, "C16–C20": 1.49, "Ni1–O21": 1.99, "C20–O21": 1.43, "C20–C22": 1.35, "C22–C24": 1.48, "C24–C25": 1.53, "Ni1–O29": 2.09, "C24–O29": 1.47}, "bader_charge_e": -4.86, "bader_charges_e": {"Ni1": 0.67, "C2": 0.03, "C6": 0.28, "O7": -1.44, "C8": -0.58, "C10": -0.23, "C11": 0.03, "O15": -1.2, "C16": 0.03, "C20": 0.3, "O21": -1.39, "C22": -0.03, "C24": -0.1, "C25": 0.02, "O29": -1.28}, "work_function_eV": {"the_layer_alone": 4.48, "with_it": 3.77}, "structure_Å": "Ni1 0.00 0.00 3.16; C2 -0.95 -1.84 5.11; H3 -1.14 -0.92 5.67; H4 0.03 -2.22 5.40; H5 -1.71 -2.60 5.41; C6 -1.03 -1.63 3.61; O7 -0.43 -2.80 2.96; C8 -2.37 -1.33 3.00; H9 -2.10 -1.20 1.92; C10 -2.88 0.03 3.38; C11 -3.51 0.26 4.74; H12 -4.35 -0.43 4.89; H13 -2.80 0.11 5.57; H14 -3.90 1.28 4.82; O15 -1.65 0.92 3.28; C16 2.79 -1.91 5.09; H17 1.94 -2.59 5.25; H18 3.19 -1.61 6.07; H19 3.56 -2.48 4.55; C20 2.39 -0.70 4.31; O21 1.74 -0.95 3.05; C22 2.65 0.59 4.61; H23 3.23 0.74 5.53; C24 2.33 1.84 3.88; C25 2.24 2.99 4.88; H26 3.17 3.08 5.46; H27 1.40 2.82 5.58; H28 2.07 3.95 4.38; O29 1.10 1.77 3.09; Al(l) 1.04 -2.38 1.87; Al(l) -1.44 -3.85 1.80; Al(l) -4.05 -2.51 2.30; Al(l) -4.23 0.41 1.87; Al(l) -1.81 1.94 1.78; Al(l) 3.39 -0.78 1.84; Al(l) 3.74 2.12 2.35; Al(l) 0.76 3.13 1.88"}, "notes": ["Ni(acac)2* is bound differently on the clean face (Ni to 2 Al and 2 Ni; O to 1 Al (×2)), so the two faces' values are of unlike states."], "doubts": ["Some of these results are doubtful; see the notes after them."], "notes_on_the_results": {"doubts": ["In rev-vdW-DF2 3 of 5 starts of Ni(acac)2* didn't stay as they were. The lowest of those became Ni* + 2 acac*, 1.86 eV below the given state, which may be short-lived."]}, "run_times": ["a search for a fragment's layers with the learned potential PET-MAD (146 atoms): 3,855 s on 16 vCPUs (AMD EPYC).", "anneals by molecular dynamics, and relaxations with a learned potential, and not DFT (132 atoms): 59 s on one shared H100.", "relaxations with a learned potential, and not DFT, 2 runs (132 to 161 atoms): 1 to 42 s each on one shared H100.", "rev-vdW-DF2 relaxation of a slab in our DFT code, 9 runs (132 to 161 atoms): 71 to 5,234 s each on 16 vCPUs (AMD EPYC, Intel Xeon).", "rev-vdW-DF2 single point on a slab in our DFT code, with a search for lower electronic states, 4 runs (132 to 161 atoms): 46 to 926 s each on 16 vCPUs (AMD EPYC).", "a search for a fragment's poses with the learned potential PET-MAD (161 atoms): 3,163 s on 16 vCPUs (AMD EPYC).", "r²SCAN+rVV10 single point on a slab in our DFT code, with a search for lower electronic states, 2 runs (132 to 161 atoms): 390 to 473 s each on 16 vCPUs (AMD EPYC, Intel Xeon).", "optB88-vdW single point on a slab in our DFT code, with a search for lower electronic states, 2 runs (132 to 161 atoms): 102 to 152 s each on 16 vCPUs (AMD EPYC).", "RPBE single point on a slab in our DFT code, with a search for lower electronic states, 2 runs (132 to 161 atoms): 67 to 104 s each on 16 vCPUs (AMD EPYC).", "rev-vdW-DF2 force constants of an adsorbate by finite differences in our DFT code, 5 runs (161 atoms): 1,437 to 2,385 s each on 16 vCPUs (AMD EPYC, Intel Xeon)."]}